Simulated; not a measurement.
{"material": "Ti₃AlC₂ on diamond(001)", "family": "contacts to diamond", "design": {"semiconductor": "diamond", "face": "(001)", "contact": "Ti3AlC2", "termination": null}, "name": "Ti₃AlC₂ on diamond(001)", "semiconductor": "diamond", "semiconductor_face": "(001)", "contact": "Ti3AlC2", "contact_structure": "MAX phase", "contact_space_group": "P6_3/mmc", "spin": "none, so any magnetic order is left out", "terminating_element": null, "segregated_element": null, "method": "Periodic cells of alternating semiconductor and contact, each with two interfaces and its own orientation of the contact, which takes the strain. The learned potential PET-MAD chose each cell's endings and arrangement. Our DFT code then relaxed all but the semiconductor's middle in r²SCAN (PAW, 480 eV). A barrier joins r²SCAN's Fermi level to the bulk's HSE06 band edges through the electrostatic potential in that middle, with spin–orbit coupling in the valence edge. It and the interface energy are means of the cell's two interfaces. The interface energy is against the bulk semiconductor and the strained contact, whose strain energy is the learned potential's, at the chemical potentials given, which are in the middle of any range that is left free, and against the pure element for any added atoms. That with no reservoir has each cell at the potentials that favour it least, of those that the two crystals allow. A relaxation has settled once its forces are under 0.12 eV/Å and the next step promises under 0.03 eV, or once they are under 0.35 eV/Å and two steps have gained under 0.03 eV.", "check_against_measurements": {"summary": "This method failed its comparison with measurements on such contacts. Against published hole barriers of 38 contacts on bare or terminated diamond, it was 0.62 eV off (root mean square), and 0.31 eV too high on average. The difference between two contacts or terminations was 0.66 eV off, which ties with the 0.67 eV of predicting none. Compounds and interface energies are unchecked. That comparison came before terminated faces were made to keep their order, and a rerun of most of those cases was no better. The calculated gap is 5.30 eV, against a measured 5.47 (as quoted by Baumann and Nemanich, Journal of Applied Physics 83, 2072, 1998). So these values are this method's, and aren't known to be a real contact's.", "properties": {}}, "notes": ["with one cell, the barrier is that of the arrangement found, and another search could give a different one", "every interface is clean and at 0 K; the search lets the outer 3 to 4 Å of each crystal mix, which for a reactive metal can take up most or all of the contact, as that may be only 11 Å thick", "the search is short and can miss the lowest arrangement, and the barriers have no image lowering or band bending", "the k-mesh is shifted to leave out the zone's centre, so states at a band's very edge aren't sampled; a negative barrier means that the Fermi level lies in the band, and its size is rough", "VASP supplied the band edges' small steps from the k-mesh to the true extrema, and the spin–orbit shift"], "electron_barrier_eV": 4.08, "hole_barrier_eV": 1.21, "hse06_band_gap_eV": 5.3, "interface_energy_J_per_m2": 0.18, "interface_energy_with_no_reservoir_J_per_m2": 3.12, "values_are": "means over the cells", "cells_without_a_result": 0, "barrier_standard_error_eV": 0.14, "barrier_standard_error_is": "from the 0.14 eV by which such a contact's cells usually scatter", "chemical_potentials_against_the_elements_eV": {"C": 0.0, "Ti": -0.93, "Al": -2.79}, "cells": [{"contact_face": "(0001)", "contact_strains_percent": [-1.6, -5.3], "area_angstrom2": 38.0, "formula": "C152Al5Ti30", "electron_barrier_eV": 4.08, "hole_barrier_eV": 1.21, "interface_energy_J_per_m2": 0.18, "k_mesh": [6, 4, 1], "largest_force_eV_per_angstrom": 0.188, "relaxation_settled": true, "thickest_mixed_layer_angstrom": 0.0, "contact_atoms": 55, "contact_atoms_over_3.6_angstrom_from_the_semiconductors": 35, "structure_from_the_learned_potential": {"lattice_angstrom": [[-5.035, 0.0, 0.0], [-2.518, -7.553, 0.0], [-1.263, -2.035, 36.34]], "species": ["Ti", "Ti", "Ti", "Ti", "Ti", "C", "C", "C", "C", "C", "Ti", "Ti", "Ti", "Ti", "Ti", "C", "C", "C", "C", "C", "C", "C", "C", "C", "C", "C", "C", "C", "C", "C", "C", "C", "C", "C", "C", "C", "C", "C", "C", "C", "C", "C", "C", "C", "C", "C", "C", "C", "C", "C", "C", "C", "C", "C", "C", "C", "C", "C", "C", "C", "C", "C", "C", "C", "C", "C", "C", "C", "C", "C", "C", "C", "C", "C", "C", "C", "C", "C", "C", "C", "C", "C", "C", "C", "C", "C", "C", "C", "C", "C", "C", "C", "C", "C", "C", "C", "C", "C", "C", "C", "C", "C", "C", "C", "C", "C", "C", "C", "C", "C", "C", "C", "C", "C", "C", "C", "C", "C", "C", "C", "C", "C", "C", "C", "C", "C", "C", "C", "C", "C", "C", "C", "C", "C", "C", "C", "C", "C", "C", "C", "C", "C", "C", "C", "C", "C", "C", "Ti", "Ti", "Ti", "Ti", "Ti", "C", "C", "C", "C", "C", "Ti", "Ti", "Ti", "Ti", "Ti", "C", "C", "C", "C", "C", "Ti", "Ti", "Ti", "Ti", "Ti", "Al", "Al", "Al", "Al", "Al", "Ti", "Ti", "Ti", "Ti", "Ti", "C", "C", "C", "C", "C"], "cartesian_positions_angstrom": [[-5.317, -4.257, -13.875], [-2.8, -5.781, -13.876], [-2.788, -2.739, -13.841], [-5.322, -1.242, -13.839], [-5.305, -7.298, -13.839], [-1.954, -4.258, -12.592], [-4.472, -5.778, -12.59], [-1.947, -1.242, -12.582], [-4.508, -2.764, -12.546], [-7.026, -7.272, -12.546], [-3.674, -4.254, -11.475], [-6.195, -5.777, -11.475], [-3.714, -1.24, -11.406], [-1.198, -2.751, -11.226], [-3.717, -7.278, -11.225], [-5.086, -1.248, -9.864], [-2.445, -1.245, -9.838], [-5.039, -4.216, -9.716], [-2.528, -5.831, -9.713], [-2.492, -4.183, -9.675], [-5.014, -5.862, -9.674], [-3.763, -1.252, -9.017], [-1.244, -1.248, -8.976], [-3.767, -3.858, -8.884], [-6.288, -6.194, -8.885], [-6.277, -3.867, -8.87], [-3.767, -6.185, -8.876], [-6.29, -7.521, -8.08], [-3.777, -2.535, -8.081], [-1.253, -2.534, -8.045], [-3.769, -7.51, -8.05], [-6.293, -5.036, -7.881], [-3.776, -5.018, -7.885], [-7.547, -7.543, -7.161], [-5.029, -7.536, -7.159], [-5.028, -2.519, -7.159], [-2.517, -2.522, -7.161], [-2.518, -5.028, -7.04], [-5.036, -5.036, -7.036], [-2.513, -1.252, -6.269], [-5.033, -1.253, -6.264], [-5.025, -3.756, -6.205], [-5.029, -6.308, -6.204], [-2.514, -6.305, -6.207], [-2.517, -3.754, -6.205], [-3.772, -1.252, -5.367], [-1.253, -1.259, -5.361], [-1.254, -3.754, -5.328], [-3.775, -6.314, -5.324], [-6.288, -6.308, -5.327], [-3.77, -3.763, -5.319], [-3.777, -5.04, -4.445], [-3.78, -2.506, -4.453], [-1.26, -2.509, -4.448], [-1.257, -0.007, -4.446], [-6.293, -5.031, -4.452], [-3.775, -0.002, -4.449], [-5.036, -5.036, -3.561], [-5.036, -2.518, -3.561], [-2.518, -5.036, -3.561], [-2.518, -2.518, -3.561], [-2.518, 0.0, -3.561], [0.0, 0.0, -3.561], [-5.036, -3.777, -2.67], [-5.036, -1.259, -2.67], [-2.518, -3.777, -2.67], [-2.518, -1.259, -2.67], [-5.036, -6.294, -2.67], [-2.518, -6.294, -2.67], [-3.777, -6.294, -1.78], [-3.777, -3.777, -1.78], [-6.294, -6.294, -1.78], [-6.294, -3.777, -1.78], [-1.259, -1.259, -1.78], [-3.777, -1.259, -1.78], [-3.777, -5.036, -0.89], [-3.777, -2.518, -0.89], [-6.294, -5.036, -0.89], [-1.259, -2.518, -0.89], [-1.259, 0.0, -0.89], [-3.777, 0.0, -0.89], [-2.518, -7.553, 0.0], [-2.518, -5.036, 0.0], [-5.036, -7.553, 0.0], [-5.036, -5.036, 0.0], [-5.036, -2.518, 0.0], [-2.518, -2.518, 0.0], [-2.518, -6.294, 0.89], [-2.518, -3.777, 0.89], [-5.036, -6.294, 0.89], [-5.036, -3.777, 0.89], [-5.036, -1.259, 0.89], [-2.518, -1.259, 0.89], [-3.777, -1.259, 1.78], [-6.294, -6.294, 1.78], [-1.259, -1.259, 1.78], [-3.777, -6.294, 1.78], [-3.777, -3.777, 1.78], [-1.259, -3.777, 1.78], [-6.294, -7.553, 2.67], [-6.294, -5.036, 2.67], [-3.777, -7.553, 2.67], [-3.777, -5.036, 2.67], [-3.777, -2.518, 2.67], [-1.259, -2.518, 2.67], [-2.518, -2.518, 3.561], [-5.036, -7.553, 3.561], [-5.036, -2.518, 3.561], [-2.518, -7.553, 3.561], [-2.518, -5.036, 3.561], [-5.036, -5.036, 3.561], [-2.518, -1.245, 4.439], [-2.522, -3.79, 4.435], [-5.039, -1.247, 4.44], [-5.036, -3.789, 4.437], [-5.034, -6.292, 4.468], [-2.514, -6.296, 4.469], [-1.263, -1.235, 5.32], [-6.296, -3.79, 5.314], [-3.777, -1.248, 5.316], [-3.78, -3.794, 5.313], [-3.776, -6.286, 5.371], [-6.289, -6.292, 5.37], [-3.779, -2.524, 6.147], [-1.262, -2.512, 6.144], [-1.256, -0.0, 6.263], [-3.774, -0.008, 6.269], [-3.786, -5.021, 6.27], [-6.3, -5.027, 6.267], [-5.041, -2.525, 6.987], [-2.519, -2.511, 6.986], [-5.036, -0.031, 7.154], [-2.521, -5.006, 7.154], [-2.512, -0.026, 7.185], [-5.047, -5.012, 7.19], [-5.034, -1.361, 7.98], [-2.508, -3.677, 7.977], [-5.033, -3.683, 7.992], [-2.517, -1.352, 7.986], [-2.512, -6.295, 8.081], [-5.031, -6.297, 8.125], [-3.756, -3.359, 8.781], [-1.247, -1.679, 8.778], [-1.274, -3.324, 8.822], [-3.791, -1.716, 8.816], [-3.711, -6.297, 8.945], [-6.352, -6.298, 8.972], [-4.978, -0.256, 10.333], [-2.46, -4.785, 10.334], [-4.977, -6.3, 10.513], [-2.417, -1.762, 10.581], [-4.934, -3.283, 10.584], [-3.253, -0.27, 11.654], [-5.771, -4.778, 11.655], [-3.212, -6.302, 11.692], [-0.7, -1.764, 11.7], [-3.217, -3.285, 11.699], [-6.583, -6.3, 12.946], [-1.532, -0.244, 12.948], [-4.049, -4.803, 12.948], [-4.06, -1.761, 12.982], [-1.542, -3.285, 12.983], [-4.894, -0.257, 14.295], [-4.893, -6.302, 14.294], [-2.376, -4.794, 14.294], [-4.891, -3.283, 14.305], [-2.373, -1.768, 14.305], [-3.201, -0.257, 15.411], [-3.201, -6.302, 15.41], [-5.718, -4.793, 15.411], [-3.201, -3.283, 15.416], [-0.683, -1.767, 15.416], [-4.03, -1.767, 17.726], [-1.512, -0.256, 17.724], [-6.548, -6.297, 17.724], [-4.031, -4.788, 17.725], [-1.512, -3.279, 17.727], [-3.205, -0.26, 20.034], [-3.205, -6.297, 20.034], [-5.722, -4.787, 20.039], [-3.205, -3.278, 20.039], [-0.686, -1.77, 20.039], [-4.893, -0.26, 21.144], [-4.893, -6.299, 21.143], [-2.378, -4.787, 21.153], [-4.894, -3.279, 21.155], [-2.378, -1.771, 21.153]]}, "structure_relaxed_in_r2scan": {"lattice_angstrom": [[-5.035, 0.0, 0.0], [-2.518, -7.553, 0.0], [-1.262, -2.018, 36.316]], "species": ["Ti", "Ti", "Ti", "Ti", "Ti", "C", "C", "C", "C", "C", "Ti", "Ti", "Ti", "Ti", "Ti", "C", "C", "C", "C", "C", "C", "C", "C", "C", "C", "C", "C", "C", "C", "C", "C", "C", "C", "C", "C", "C", "C", "C", "C", "C", "C", "C", "C", "C", "C", "C", "C", "C", "C", "C", "C", "C", "C", "C", "C", "C", "C", "C", "C", "C", "C", "C", "C", "C", "C", "C", "C", "C", "C", "C", "C", "C", "C", "C", "C", "C", "C", "C", "C", "C", "C", "C", "C", "C", "C", "C", "C", "C", "C", "C", "C", "C", "C", "C", "C", "C", "C", "C", "C", "C", "C", "C", "C", "C", "C", "C", "C", "C", "C", "C", "C", "C", "C", "C", "C", "C", "C", "C", "C", "C", "C", "C", "C", "C", "C", "C", "C", "C", "C", "C", "C", "C", "C", "C", "C", "C", "C", "C", "C", "C", "C", "C", "C", "C", "C", "C", "C", "Ti", "Ti", "Ti", "Ti", "Ti", "C", "C", "C", "C", "C", "Ti", "Ti", "Ti", "Ti", "Ti", "C", "C", "C", "C", "C", "Ti", "Ti", "Ti", "Ti", "Ti", "Al", "Al", "Al", "Al", "Al", "Ti", "Ti", "Ti", "Ti", "Ti", "C", "C", "C", "C", "C"], "cartesian_positions_angstrom": [[-5.299, -4.265, -13.869], [-2.78, -5.798, -13.87], [-2.774, -2.751, -13.836], [-5.302, -1.254, -13.839], [-5.291, -7.31, -13.837], [-1.944, -4.266, -12.602], [-4.46, -5.797, -12.601], [-1.924, -1.256, -12.582], [-4.482, -2.784, -12.543], [-7.0, -7.28, -12.545], [-3.646, -4.29, -11.476], [-6.162, -5.77, -11.476], [-3.69, -1.254, -11.41], [-1.165, -2.766, -11.272], [-3.682, -7.298, -11.274], [-5.088, -1.258, -9.884], [-2.461, -1.261, -9.844], [-5.054, -4.22, -9.724], [-2.535, -5.856, -9.726], [-2.5, -4.178, -9.684], [-5.018, -5.895, -9.684], [-3.772, -1.26, -9.028], [-1.253, -1.258, -8.967], [-3.775, -3.869, -8.887], [-6.293, -6.201, -8.886], [-6.291, -3.874, -8.866], [-3.771, -6.197, -8.865], [-6.3, -7.531, -8.091], [-3.783, -2.541, -8.09], [-1.257, -2.546, -8.053], [-3.774, -7.525, -8.051], [-6.292, -5.04, -7.892], [-3.774, -5.029, -7.89], [-7.551, -7.547, -7.164], [-5.039, -7.548, -7.165], [-5.035, -2.525, -7.162], [-2.522, -2.53, -7.165], [-2.515, -5.035, -7.046], [-5.034, -5.038, -7.046], [-2.521, -1.262, -6.271], [-5.033, -1.259, -6.268], [-5.03, -3.763, -6.214], [-5.043, -6.311, -6.214], [-2.52, -6.311, -6.214], [-2.515, -3.764, -6.213], [-3.777, -1.261, -5.365], [-1.259, -1.259, -5.366], [-1.255, -3.762, -5.331], [-3.781, -6.308, -5.334], [-6.299, -6.308, -5.329], [-3.773, -3.762, -5.33], [-3.777, -5.036, -4.449], [-3.776, -2.511, -4.45], [-1.258, -2.512, -4.452], [-1.259, -0.005, -4.454], [-6.294, -5.035, -4.447], [-3.777, -0.009, -4.452], [-5.036, -5.036, -3.561], [-5.036, -2.518, -3.561], [-2.518, -5.036, -3.561], [-2.518, -2.518, -3.561], [-2.518, 0.0, -3.561], [0.0, 0.0, -3.561], [-5.036, -3.777, -2.67], [-5.036, -1.259, -2.67], [-2.518, -3.777, -2.67], [-2.518, -1.259, -2.67], [-5.036, -6.294, -2.67], [-2.518, -6.294, -2.67], [-3.777, -6.294, -1.78], [-3.777, -3.777, -1.78], [-6.294, -6.294, -1.78], [-6.294, -3.777, -1.78], [-1.259, -1.259, -1.78], [-3.777, -1.259, -1.78], [-3.777, -5.036, -0.89], [-3.777, -2.518, -0.89], [-6.294, -5.036, -0.89], [-1.259, -2.518, -0.89], [-1.259, 0.0, -0.89], [-3.777, 0.0, -0.89], [-2.518, -7.553, 0.0], [-2.518, -5.036, 0.0], [-5.036, -7.553, 0.0], [-5.036, -5.036, 0.0], [-5.036, -2.518, 0.0], [-2.518, -2.518, 0.0], [-2.518, -6.294, 0.89], [-2.518, -3.777, 0.89], [-5.036, -6.294, 0.89], [-5.036, -3.777, 0.89], [-5.036, -1.259, 0.89], [-2.518, -1.259, 0.89], [-3.777, -1.259, 1.78], [-6.294, -6.294, 1.78], [-1.259, -1.259, 1.78], [-3.777, -6.294, 1.78], [-3.777, -3.777, 1.78], [-1.259, -3.777, 1.78], [-6.294, -7.553, 2.67], [-6.294, -5.036, 2.67], [-3.777, -7.553, 2.67], [-3.777, -5.036, 2.67], [-3.777, -2.518, 2.67], [-1.259, -2.518, 2.67], [-2.518, -2.518, 3.561], [-5.036, -7.553, 3.561], [-5.036, -2.518, 3.561], [-2.518, -7.553, 3.561], [-2.518, -5.036, 3.561], [-5.036, -5.036, 3.561], [-2.521, -1.248, 4.442], [-2.521, -3.79, 4.444], [-5.038, -1.244, 4.443], [-5.039, -3.788, 4.44], [-5.037, -6.295, 4.47], [-2.518, -6.294, 4.474], [-1.264, -1.243, 5.325], [-6.295, -3.788, 5.326], [-3.777, -1.241, 5.326], [-3.783, -3.786, 5.326], [-3.782, -6.292, 5.38], [-6.291, -6.294, 5.378], [-3.778, -2.515, 6.161], [-1.262, -2.514, 6.16], [-1.26, -0.006, 6.276], [-3.776, -0.004, 6.273], [-3.786, -5.024, 6.274], [-6.301, -5.027, 6.271], [-5.038, -2.524, 7.006], [-2.519, -2.513, 7.007], [-5.032, -0.028, 7.164], [-2.522, -5.01, 7.163], [-2.523, -0.025, 7.199], [-5.049, -5.017, 7.198], [-5.03, -1.356, 7.979], [-2.516, -3.683, 7.978], [-5.037, -3.689, 7.996], [-2.517, -1.351, 8.0], [-2.514, -6.295, 8.08], [-5.032, -6.297, 8.139], [-3.763, -3.376, 8.794], [-1.241, -1.661, 8.796], [-1.279, -3.34, 8.837], [-3.795, -1.7, 8.839], [-3.722, -6.297, 8.956], [-6.348, -6.294, 8.996], [-4.943, -0.251, 10.384], [-2.425, -4.783, 10.385], [-4.951, -6.292, 10.522], [-2.389, -1.776, 10.588], [-4.906, -3.255, 10.587], [-3.225, -0.269, 11.655], [-5.744, -4.765, 11.656], [-3.186, -6.295, 11.694], [-0.687, -1.752, 11.713], [-3.204, -3.282, 11.713], [-6.564, -6.292, 12.952], [-1.517, -0.236, 12.947], [-4.034, -4.795, 12.948], [-4.043, -1.75, 12.981], [-1.524, -3.284, 12.981], [-4.879, -0.247, 14.278], [-4.878, -6.293, 14.281], [-2.361, -4.784, 14.279], [-4.874, -3.271, 14.294], [-2.357, -1.76, 14.297], [-3.183, -0.242, 15.401], [-3.182, -6.294, 15.413], [-5.701, -4.789, 15.4], [-3.185, -3.279, 15.41], [-0.67, -1.758, 15.404], [-3.993, -1.765, 17.712], [-1.476, -0.252, 17.715], [-6.51, -6.292, 17.715], [-3.994, -4.785, 17.715], [-1.474, -3.275, 17.712], [-3.185, -0.256, 20.02], [-3.187, -6.291, 20.02], [-5.702, -4.775, 20.029], [-3.181, -3.273, 20.014], [-0.665, -1.768, 20.027], [-4.874, -0.25, 21.133], [-4.874, -6.292, 21.131], [-2.362, -4.779, 21.15], [-4.879, -3.272, 21.147], [-2.361, -1.763, 21.148]]}}], "notes_on_the_results": {"notes": ["the search could add or remove atoms at the chemical potentials given, as if from a reservoir, and the interface energy includes what that gained; had the two crystals been their only source, with pure elements left over, the same cells would give 3.12 J/m², or less if those elements reacted in turn"]}, "run_times": ["structure search with the learned potential PET-MAD, 2 runs (187 to 263 atoms): 1,230 to 1,325 s each on 16 vCPUs (AMD EPYC, Intel Xeon).", "r²SCAN relaxation in our DFT code (187 atoms): 520 s on 16 vCPUs (Intel Xeon).", "r²SCAN single point in our DFT code (187 atoms): 284 s on 16 vCPUs (AMD EPYC)."]}